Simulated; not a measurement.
{"formula": "CaTe2O5", "space_group": "P2_1/c", "property": "relaxed structure and ground state", "method": {"name": "r²SCAN0", "program": "dft", "in_general": "The crystal is relaxed with density functional theory in a plane-wave PAW code, using r²SCAN0, a hybrid of r²SCAN with a quarter of exact exchange, with spin. DFT starts from a learned potential's guess (PET-MAD or PET-OMat) where that lies near the starting structure, and from the starting structure too where the guess goes far. A few collinear magnetic orders are tried wherever a moment survives, and the relaxation keeps the starting symmetry unless such an order lowers it. All this is at 0 K, for perfectly ordered crystals, without zero-point energy, spin–orbit coupling, a Hubbard U or long-range dispersion forces. Here r²SCAN relaxes each crystal first and searches its magnetic orders. r²SCAN0 then relaxes it again on a coarser k-mesh, and its energy is corrected to the usual mesh by the change that r²SCAN shows between the two. In HSE06, where we tested it, that leaves an error of about 2 meV per atom in an insulator, and up to 20 in a metal. Where both functionals give a crystal no moments and a gap of over 0.15 eV, and r²SCAN shows that the coarser mesh displaces its structure, that is corrected in the same way."}, "structure": {"cell": {"a": 9.426, "b": 5.718, "c": 11.021, "beta": 114.68}, "sites": [["Ca", "4e", 0.0228, 0.2013, 0.1395], ["Te", "4e", 0.2608, 0.6813, 0.2205], ["Te", "4e", 0.3499, 0.1416, 0.4903], ["O", "4e", 0.1192, 0.6412, 0.5867], ["O", "4e", 0.1375, 0.5149, 0.2829], ["O", "4e", 0.2071, 0.5204, 0.8454], ["O", "4e", 0.2261, 0.083, 0.5966], ["O", "4e", 0.4782, 0.6055, 0.0896]], "relaxed_in": "r²SCAN0", "starting_structure": "a measured one from the Crystallography Open Database", "before_relaxation": {"space_group": "P2_1/c", "cell": {"a": 9.382, "b": 5.709, "c": 11.132, "beta": 115.11}, "sites": [["Ca", "4e", 0.0191, 0.2031, 0.139], ["Te", "4e", 0.264, 0.678, 0.2205], ["Te", "4e", 0.3491, 0.1447, 0.4904], ["O", "4e", 0.1183, 0.6442, 0.5884], ["O", "4e", 0.1455, 0.5105, 0.2882], ["O", "4e", 0.203, 0.5176, 0.8467], ["O", "4e", 0.2264, 0.0903, 0.5982], ["O", "4e", 0.4774, 0.6062, 0.0903]]}}, "values": {"volume_Å3_per_atom": 16.87, "density_g_per_cm3": 4.62, "formation_energy_eV_per_atom": -1.719, "band_gap_eV": 5.86, "least_direct_gap_eV": 5.97, "magnetic_order": "none"}, "measured": ["Measured at an unlisted temperature: a = 9.382 Å, b = 5.709 Å, c = 11.132 Å and β = 115.11° (Weil and Stöger, Acta Crystallographica C, 2008; COD 2016767). The relaxed volume is the same. In the measured cell, the relaxed fractional coordinates put every atom within 0.08 Å of its measured place."], "notes_on_the_results": {"notes": ["Relaxed CaTe₂O₅: space group P2_1/c, 32 atoms in the primitive cell, 16.87 Å³ per atom, 4.62 g/cm³", "Neighbours: Ca has 7 O at 2.29 to 2.75 Å. Te1 has 4 O (3 at 1.83 to 1.97 and 1 at 2.38 Å) [TeO₃ trigonal pyramid]. Te2 has 4 O at 1.85 to 2.15 Å. O1 and O2 have 1 Te at 1.83 to 1.84 Å and 2 Ca at 2.29 to 2.34 Å. O3 has 2 Te at 1.85 and 2.38 Å and 2 Ca at 2.55 and 2.75 Å. O4 has 2 Te at 1.97 and 2.00 Å (125° apart) and 1 Ca at 2.49 Å. O5 has 2 Te at 1.88 and 2.15 Å (104° apart). The shortest Ca–Ca distance is 3.72 Å.", "Formation energy: −1.719 eV per atom, from fcc Ca (space group Fm-3m), trigonal Te (space group P3_121) and O₂ molecules.", "Magnetism: no moments.", "r²SCAN had relaxed the crystal to 17.09 Å³ per atom.", "Band gap (r²SCAN0): 5.86 eV, indirect, from a point near k = (0.5, 0.24, 0) to Γ. The least direct gap is 5.97 eV, at Γ. On this structure r²SCAN's gap is 4.03 eV, and its least direct gap is 4.11 eV. Here k is in the reciprocal axes of the conventional cell."]}, "run_times": {"this_calculation": ["The learned potential PET-MAD, first guess at the structure, which DFT may not use (32 atoms): 17 s on 4 vCPUs (AMD EPYC).", "r²SCAN single point, 3 runs (32 atoms): from 14 s to 30 s (both of those: 80 k-points) on 16 vCPUs, summing to 71 s.", "r²SCAN single point (32 atoms, 9 k-points): 9 s on 4 vCPUs (Intel Xeon).", "r²SCAN relaxation (32 atoms, 16 k-points, 8 steps): 57 s on 16 vCPUs (AMD EPYC).", "r²SCAN0 relaxation (32 atoms, 9 k-points, 10 steps): 2.9 min on 16 vCPUs (AMD EPYC).", "r²SCAN single point with band energies, 3 runs (32 atoms, 16 k-points): from 11 s (bands at 27 k-points) to 21 s (bands at 56 k-points) on 16 vCPUs (AMD EPYC), summing to 44 s.", "r²SCAN0 single point with band energies (32 atoms, 12 k-points, bands at 1 k-point): 33 s on 16 vCPUs (AMD EPYC).", "Together these used 1.7 vCPU-hours."]}}